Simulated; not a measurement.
{"formula": "Sr2Mg0.75Ca0.25WO6", "space_group": "I4/m", "property": "random alloy", "of": {"alloy": "Sr2Mg1-xCaxWO6", "x": 0.25}, "method": {"name": "r²SCAN on a special quasirandom cell of 120 atoms, at 0 K and without the entropy of mixing; the gap is HSE06's without spin–orbit coupling, self-consistent on one k-point, plus what a dense mesh adds in the end members, and with degenerate band edges averaged", "program": "The DFT code, and icet 4.0 for the arrangement"}, "notes": ["A point with no name holds a band edge of an end member, and in the alloy may lie on a valley's slope.", "The gap with spin–orbit coupling is HSE06's, less the 0.03 eV that the coupling takes from the end members' gaps in r²SCAN, in proportion.", "In our tests two codes' mixing energies differed by up to 1.3 meV per atom, which here would be 0.07 eV in the interaction parameter.", "The cell holds only 3 Ca atoms, so it is a rough stand-in for a random alloy.", "The distances are means over each shared site's 6 nearest atoms in the structure that is given, and leave out any bond that the cell has formed since.", "Coordinates of k are in the reciprocal axes of the conventional cell."], "caution": "Some of these results are doubtful; see the notes after them.", "values": {"band_gap_eV": 4.54, "band_gap_with_spin_orbit_eV": 4.51, "gap_type": null, "valence_top_at": "zone-boundary point k = (0.5, 0.5, 0)", "conduction_bottom_at": "zone-boundary point k = (0, 0, 1)", "least_direct_gap_eV": 4.57, "gaps_to_the_conduction_edge_at_other_points_eV": {"near k = (0.32, 0.34, 0)": 4.61, "near k = (0.17, 0.17, 0)": 4.71, "Γ": 4.75}, "bowing_at_this_x_eV": null, "end_members_gaps_in_this_structure_eV": {"Sr2MgWO6": 4.48, "Sr2CaWO6": 4.55}, "mixing_energy_meV_per_atom": 7.7, "interaction_parameter_eV_per_shared_site": 0.41, "formation_energy_eV_per_atom": -3.017, "density_g_per_cm3": 6.29, "volume_Å3_per_atom": 12.75, "volume_above_vegards_law_percent": 0.2, "mean_lengths_of_the_given_structures_bonds_Å": {"Mg–O": 2.09, "Ca–O": 2.23}}, "structure": {"cell": {"a": 5.652, "c": 7.984}, "sites": [["Sr", "4d", 0, 0.5, 0.25], [{"Mg": 0.75, "Ca": 0.25}, "2a", 0, 0, 0], ["W", "2b", 0, 0, 0.5], ["O", "4e", 0, 0, 0.2628], ["O", "8h", 0.2459, 0.2797, 0]], "relaxed_in": "r²SCAN", "starting_structure": "one between the relaxed Sr2MgWO6 and Sr2CaWO6, both begun in the structure of Sr2MgWO6, which is a calculated one from the Materials Project"}, "ground_state": {"method": "r²SCAN", "program": "dft", "energy_above_hull_meV_per_atom": 12}, "notes_on_the_results": {"notes": ["The cell didn't keep the structure that is given, since the atoms of one kind of site moved 0.30 Å together, so its values are those of a distorted form.", "The direct and indirect gaps are too close to tell which is the smaller.", "The bowing has no value, since the cell left the end members' symmetry. Taken as they stand, the gaps would give 0.48 eV.", "That figure is of the gap from zone-boundary point k = (0.5, 0.5, 0) to zone-boundary point k = (0, 0, 1), which is 4.57 eV in Sr2MgWO6 and 4.79 in Sr2CaWO6.", "By a learned potential, Sr2CaWO6 would distort in this structure and gain 10 meV per atom. Its energy and volume leave that out, while the alloy's cell was free to distort, so the mixing energy may be too low, and the departure from Vegard's law may be the distortion's.", "Among measured and predicted phases the hull is of Sr2MgWO6 (I4/m) and Sr2CaWO6 (P2_1/c), and lies 4 meV per atom below the end members in this structure, from which the mixing energy is taken.", "The structure is the supercell's average, in Sr2MgWO6's symmetry, and the atoms lie up to 0.57 Å from its sites. A learned potential took the relaxation's first steps, and DFT finished it.", "The formation energy is relative to fcc Sr (ferromagnetic in r²SCAN, unlike the real metal; the moments lower that metal by about 8 meV per Sr atom), hcp Mg, fcc Ca, bcc W and O₂ molecules."], "on_the_method": {"known_error": "In our tests on 35 oxides of early transition metals to which it gave over 4 eV, HSE06's gap was always wider than the measured one, mostly an edge of absorption, by 1.0 eV on average."}}, "run_times": {"this_property": ["r²SCAN single point, 3 runs (10 atoms): from 5 s (4×4×4 k-mesh) to 7 s (4×4×4 k-mesh, spin-polarised) on 4 vCPUs, summing to 18 s.", "r²SCAN relaxation (10 atoms, 4×4×4 k-mesh, 5 steps): 7 s on 4 vCPUs (Intel Xeon 6975P-C).", "r²SCAN single point with band energies, 3 runs (10 atoms, 4×4×4 k-mesh): from 5 s (bands at 31 k-points) to 13 s (bands at 82 k-points) on 4 vCPUs (AMD EPYC), summing to 24 s.", "r²SCAN+SOC single point with band energies (10 atoms, 4×4×4 k-mesh, bands at 8 k-points): 8 s on 4 vCPUs (AMD EPYC).", "The learned potential PET-MAD, first guess at the structure, which DFT may not use (10 atoms): 11 s on 4 vCPUs (AMD EPYC).", "r²SCAN single point, 5 runs (10 atoms): from 8 s (4×4×4 k-mesh, spin-polarised) to 11 s (96 k-points) on 4 vCPUs (AMD EPYC), summing to 47 s.", "r²SCAN relaxation, 2 runs (10 atoms, 4×4×4 k-mesh): 9 s (5 steps) and 9 s (6 steps) on 4 vCPUs (AMD EPYC).", "r²SCAN relaxation (120 atoms, 2×2×2 k-mesh, 4 steps): 64 s on 16 vCPUs (AMD EPYC).", "r²SCAN single point with band energies, 5 runs (10 atoms): from 7 s (4×4×4 k-mesh, bands at 38 k-points) to 12 s (4×4×4 k-mesh, bands at 77 k-points) on 4 vCPUs (AMD EPYC), summing to 41 s.", "r²SCAN single point with band energies (120 atoms, 1 k-point, bands at 14 k-points): 79 s on 16 vCPUs (AMD EPYC).", "The learned potential PET-MAD, relaxations of the shaken end members, with the choice of their supercell (120 atoms): 5.8 min on 4 vCPUs (AMD EPYC).", "HSE06 single point with band energies, 4 runs (10 atoms, bands at 6 k-points): from 13 s (4×4×4 k-mesh) to 19 s (12 k-points) on 16 vCPUs (AMD EPYC), summing to 60 s.", "icet and the learned potential PET-MAD, search for a special quasirandom structure, and its relaxation to start DFT from (120 atoms): 3.0 min on 4 vCPUs (AMD EPYC).", "r²SCAN+SOC single point with band energies, 2 runs (10 atoms, 12 k-points, bands at 6 k-points): 12 to 14 s each on 4 vCPUs (AMD EPYC).", "HSE06 single point with unfolded bands (120 atoms, 1 k-point, bands at 6 k-points): 50 min on 16 vCPUs (AMD EPYC).", "Together these used 15 vCPU-hours.", "Of these, the runs added for a random alloy's supercell (methods run: r²SCAN, a learned potential, HSE06, r²SCAN+SOC) used 15 vCPU-hours.", "A calculation may also rest on runs that weren't added for it.", "Its runs, timed or not, include those on its pure end members."]}}